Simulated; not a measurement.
{"series": "surface segregation, as the top layers change (dopant: Bi; crystal: Si; face: (001)-2×1; cover: none)", "what_changes": "the top layers", "about": "These values are gathered from the members' own records, and the series may have further members that aren't given here. A pair of members is compared in the methods that have both. The methods disagree on it if two put it in opposite orders, each by more than any stated margin, and it's otherwise too close to tell if one is within that margin. Signs are counted likewise. A percentage is null where the mean size is within the margin. Agreement between methods doesn't show that they're right.", "quantities": [{"quantity": "the segregation energy from a deep layer to the lowest site in the outermost layer of the atoms that it replaces, with any cover left in place, in eV", "methods_and_checks": ["Plane-wave PAW DFT on slabs in the DFT code, with no zero-point terms. The structures were relaxed with r²SCAN+rVV10, and any other method is a single point on those. This sort of step missed our check against measurements. Against 6 measured segregation enthalpies on Si(001) and Ge(001), r²SCAN+rVV10 was off by 0.29 eV on average (53% of their mean size), and too low in 4. On the same structures the error was 0.30 eV (53%) in HSE06-D3(BJ), 0.26 eV (47%) in rev-vdW-DF2, 0.28 eV (51%) in RPBE. Of 9 differences over 0.3 eV between those cases, r²SCAN+rVV10 had the right sign in 8, and was off by 0.39 eV (72%) on average. The references are all one laboratory's, from growth that may not have reached equilibrium, and no compound was checked. RPBE has no dispersion term, so can put a state that dispersion binds, as it does a large adsorbed molecule, far too high. The methods' agreement is therefore also counted without it. "], "members": [{"member": "the crystal's own", "note": "Its own record lists a doubt. Its deep reference's carrier lies at the surface, so the value depends on that depth. The program warned of one of its states in HSE06-D3(BJ).", "r²SCAN+rVV10": -2.27, "HSE06-D3(BJ)": -2.14, "rev-vdW-DF2": -2.12, "RPBE": -2.2}, {"member": "with its top layer of As, where the dopant replaces only Si, whose outermost layer is the buried second one", "note": "Its own record lists a doubt. The program warned of one of its states in HSE06-D3(BJ).", "r²SCAN+rVV10": -0.78, "HSE06-D3(BJ)": -0.71, "rev-vdW-DF2": -0.78, "RPBE": -0.78}, {"member": "with its top layer of Ge, where the dopant replaces only Si, whose outermost layer is the buried second one", "note": "Its own record lists a doubt. On a finer k-mesh, r²SCAN+rVV10 gives -0.84 eV. Its deep reference's carrier lies at the surface, so the value depends on that depth. The program warned of one of its states in HSE06-D3(BJ).", "r²SCAN+rVV10": -0.93, "HSE06-D3(BJ)": -0.89, "rev-vdW-DF2": -0.92, "RPBE": -0.97}, {"member": "with its top layer of P, where the dopant replaces only Si, whose outermost layer is the buried second one", "note": "Its own record lists a doubt. The program warned of one of its states in HSE06-D3(BJ).", "r²SCAN+rVV10": -1.04, "HSE06-D3(BJ)": -0.96, "rev-vdW-DF2": -1.03, "RPBE": -1.05}, {"member": "with its top layer of Sb, where the dopant replaces only Si, whose outermost layer is the buried second one", "note": "Its own record lists a doubt. The program warned of one of its states in HSE06-D3(BJ).", "r²SCAN+rVV10": -0.58, "HSE06-D3(BJ)": -0.53, "rev-vdW-DF2": -0.6, "RPBE": -0.61}, {"member": "with its top two layers of Ge, where the dopant replaces only Si, whose outermost layer is the buried third one", "note": "Its own record lists a doubt. On a finer k-mesh, r²SCAN+rVV10 gives -0.52 eV. Its deep reference's carrier lies at the surface, so the value depends on that depth. The program warned of one of its states in HSE06-D3(BJ).", "r²SCAN+rVV10": -0.59, "HSE06-D3(BJ)": -0.53, "rev-vdW-DF2": -0.61, "RPBE": -0.66}], "agreement": {"margin": 0.03, "all methods but RPBE": {"on_each_member's_sign": {"agree": 6, "disagree": 0}, "on_each_pair's_order": {"agree": 14, "disagree": 0, "too_close_to_tell": 1}}, "all methods": {"on_each_member's_sign": {"agree": 6, "disagree": 0}, "on_each_pair's_order": {"agree": 14, "disagree": 0, "too_close_to_tell": 1}}, "HSE06-D3(BJ) against r²SCAN+rVV10": {"on_each_member's_sign": {"agree": 6, "disagree": 0}, "on_each_pair's_order": {"agree": 14, "disagree": 0, "too_close_to_tell": 1}, "mean_difference": 0.0717, "mean_absolute_difference_as_percent_of_the_mean_size": 6.9, "mean_absolute_difference_in_changes_between_members_as_percent_of_their_mean_size": 5.5}, "rev-vdW-DF2 against r²SCAN+rVV10": {"on_each_member's_sign": {"agree": 6, "disagree": 0}, "on_each_pair's_order": {"agree": 14, "disagree": 0, "too_close_to_tell": 1}, "mean_difference": 0.0217, "mean_absolute_difference_as_percent_of_the_mean_size": 3.4, "mean_absolute_difference_in_changes_between_members_as_percent_of_their_mean_size": 9.5}, "RPBE against r²SCAN+rVV10": {"on_each_member's_sign": {"agree": 6, "disagree": 0}, "on_each_pair's_order": {"agree": 14, "disagree": 0, "too_close_to_tell": 1}, "mean_difference": -0.0133, "mean_absolute_difference_as_percent_of_the_mean_size": 3.6, "mean_absolute_difference_in_changes_between_members_as_percent_of_their_mean_size": 8.4}}}, {"quantity": "the segregation energy from a deep layer to the lowest site in the second outermost layer of the atoms that it replaces, with any cover left in place, in eV", "methods_and_checks": ["Plane-wave PAW DFT on slabs in the DFT code, with no zero-point terms. The structures were relaxed with r²SCAN+rVV10, and any other method is a single point on those. This sort of step missed our check against measurements. Against 6 measured segregation enthalpies on Si(001) and Ge(001), r²SCAN+rVV10 was off by 0.29 eV on average (53% of their mean size), and too low in 4. On the same structures the error was 0.30 eV (53%) in HSE06-D3(BJ), 0.26 eV (47%) in rev-vdW-DF2, 0.28 eV (51%) in RPBE. Of 9 differences over 0.3 eV between those cases, r²SCAN+rVV10 had the right sign in 8, and was off by 0.39 eV (72%) on average. The references are all one laboratory's, from growth that may not have reached equilibrium, and no compound was checked. RPBE has no dispersion term, so can put a state that dispersion binds, as it does a large adsorbed molecule, far too high. The methods' agreement is therefore also counted without it. "], "members": [{"member": "the crystal's own", "note": "Its own record lists a doubt. Its deep reference's carrier lies at the surface, so the value depends on that depth. The program warned of one of its states in HSE06-D3(BJ).", "r²SCAN+rVV10": -0.63, "HSE06-D3(BJ)": -0.59, "rev-vdW-DF2": -0.61, "RPBE": -0.65}, {"member": "with its top layer of As, where the dopant replaces only Si, whose outermost layer is the buried second one", "note": "Its own record lists a doubt. The program warned of one of its states in HSE06-D3(BJ).", "r²SCAN+rVV10": -0.32, "HSE06-D3(BJ)": -0.29, "rev-vdW-DF2": -0.31, "RPBE": -0.32}, {"member": "with its top layer of Ge, where the dopant replaces only Si, whose outermost layer is the buried second one", "note": "Its own record lists a doubt. Its deep reference's carrier lies at the surface, so the value depends on that depth. The program warned of one of its states in HSE06-D3(BJ).", "r²SCAN+rVV10": -0.46, "HSE06-D3(BJ)": -0.41, "rev-vdW-DF2": -0.45, "RPBE": -0.46}, {"member": "with its top layer of P, where the dopant replaces only Si, whose outermost layer is the buried second one", "note": "Its own record lists a doubt. The program warned of one of its states in HSE06-D3(BJ).", "r²SCAN+rVV10": -0.51, "HSE06-D3(BJ)": -0.49, "rev-vdW-DF2": -0.47, "RPBE": -0.49}, {"member": "with its top layer of Sb, where the dopant replaces only Si, whose outermost layer is the buried second one", "note": "Its own record lists a doubt. The program warned of one of its states in HSE06-D3(BJ).", "r²SCAN+rVV10": -0.2, "HSE06-D3(BJ)": -0.18, "rev-vdW-DF2": -0.21, "RPBE": -0.22}, {"member": "with its top two layers of Ge, where the dopant replaces only Si, whose outermost layer is the buried third one", "note": "Its own record lists a doubt. On a finer k-mesh, r²SCAN+rVV10 gives -0.34 eV. Its deep reference's carrier lies at the surface, so the value depends on that depth. The program warned of one of its states in HSE06-D3(BJ).", "r²SCAN+rVV10": -0.37, "HSE06-D3(BJ)": -0.34, "rev-vdW-DF2": -0.35, "RPBE": -0.36}], "agreement": {"margin": 0.03, "all methods but RPBE": {"on_each_member's_sign": {"agree": 6, "disagree": 0}, "on_each_pair's_order": {"agree": 14, "disagree": 0, "too_close_to_tell": 1}}, "all methods": {"on_each_member's_sign": {"agree": 6, "disagree": 0}, "on_each_pair's_order": {"agree": 14, "disagree": 0, "too_close_to_tell": 1}}, "HSE06-D3(BJ) against r²SCAN+rVV10": {"on_each_member's_sign": {"agree": 6, "disagree": 0}, "on_each_pair's_order": {"agree": 15, "disagree": 0}, "mean_difference": 0.0317, "mean_absolute_difference_as_percent_of_the_mean_size": 7.6, "mean_absolute_difference_in_changes_between_members_as_percent_of_their_mean_size": 7.5}, "rev-vdW-DF2 against r²SCAN+rVV10": {"on_each_member's_sign": {"agree": 6, "disagree": 0}, "on_each_pair's_order": {"agree": 14, "disagree": 0, "too_close_to_tell": 1}, "mean_difference": 0.015, "mean_absolute_difference_as_percent_of_the_mean_size": 4.4, "mean_absolute_difference_in_changes_between_members_as_percent_of_their_mean_size": 10.3}, "RPBE against r²SCAN+rVV10": {"on_each_member's_sign": {"agree": 6, "disagree": 0}, "on_each_pair's_order": {"agree": 14, "disagree": 0, "too_close_to_tell": 1}, "mean_difference": -0.00167, "mean_absolute_difference_as_percent_of_the_mean_size": 2.8, "mean_absolute_difference_in_changes_between_members_as_percent_of_their_mean_size": 10.3}}}]}